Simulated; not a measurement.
{"formula": "MgIrPt2", "space_group": "Cmmm", "property": "Mössbauer parameters", "of": {"nucleus": "193Ir"}, "method": {"name": "r²SCAN", "program": "dft", "known_error": "These runs use's own PAW data, which differ from the ground state's."}, "notes": ["Spin–orbit coupling is left out, which can move the gradients at and beside Ir and Pt. In our tests it moved some heavy elements' by next to nothing, and Bi's in Bi₂Se₃ by over half."], "values": {"sites": {"Ir": {"isomer_shift_mm_per_s": -0.35, "quadrupole_splitting_mm_per_s": 1.76, "Vzz_1e21_V_per_m2": 11.3, "asymmetry": 0.16, "Vzz_axis": "along c (towards a neighbouring Ir)"}}}, "structure": {"cell": {"a": 5.588, "b": 7.676, "c": 2.779}, "sites": [["Mg", "2a", 0, 0, 0], ["Ir", "2b", 0.5, 0, 0], ["Pt", "4f", 0.25, 0.25, 0.5]], "relaxed_in": "r²SCAN", "starting_structure": "a calculated one from the Alexandria database"}, "ground_state": {"method": "r²SCAN", "program": "dft", "energy_above_hull_meV_per_atom": 71, "magnetic_order": "none"}, "notes_on_the_results": {"notes": ["The parameters are for atoms at rest. Velocities are for the γ ray of 73 keV. The splitting has the sign of eQVzz, for the ground level's tabulated quadrupole moment Q of +751 mb (Stone, IAEA, INDC(NDS)-0833, 2021).", "By Löwdin's projections in the DFT code, Ir's d orbitals hold 8.05 electrons, and dxy + dx²−y² − (dxz + dyz)/2 − dz² is +0.28, with z along the axis of Vzz. These counts move charge from anions to cations, so they compare only between sites with like neighbours, and to about 0.03 electron. A positive imbalance makes Vzz more positive, but uneven p orbitals, which aren't counted, often outweigh it.", "The isomer shift is against Ir metal, from the density at the nucleus by a straight line that is fitted to the measured shifts of 7 sites. So few sites make the known error itself unsure, and five of them are complex ions, which we calculated in salts of our own choice."]}, "run_times": {"this_property": ["r²SCAN single point with electric field gradients (4 atoms, 16,000 k-points): 2.6 min on 4 vCPUs (Intel Xeon).", "r²SCAN single point with electric field gradients on a coarser k-mesh as a check (4 atoms, 6,750 k-points): 1.9 min on 4 vCPUs (Intel Xeon).", "r²SCAN single point (4 atoms, 3,456 k-points): 25 s on 4 vCPUs (AMD EPYC).", "Together these used 20 vCPU-minutes."]}}